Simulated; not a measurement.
{"formula": "Na14Mn2O9", "space_group": "P-3", "property": "dielectric response", "method": {"name": "r²SCAN+U (U = 1.7 eV on Mn) finite displacements for the vibrations and the Born charges, by forces and Berry phases, and HSE06 perturbation theory for the electronic permittivity, at 0 K, in its magnetic order", "program": "dft", "known_error": "In our tests of this method on magnetic insulators in which HSE06 gave a value, most of them with a U, the electronic permittivity was typically 5% from the measured one (12 crystals, whose mean errors reached 10%), and the static one typically 7% (15, many measured at room temperature, whose mean errors reached 21%)."}, "notes": ["Perturbation theory here doesn't take r²SCAN with spin, so the electronic permittivity is HSE06's, on the same structure.", "The indices and the reflectance, at normal incidence, hold well below the gap and above the vibrations, and the polarisability is by Clausius and Mossotti's relation.", "Tensors have x along a and y in the plane of a and b, and a Born tensor is that of the atom at its site's listed position, with a row for each direction of the field. An element's sites are numbered in the structure's order.", "The listed frequencies are harmonic, at Γ and transverse, with each degenerate set given once. Stability away from Γ wasn't calculated.", "The remaining notes are on the crystal's structure and ground state.", "In our tests on oxides of divalent Mn or Ni, the gap in r²SCAN with a U was mostly too narrow, by up to 1.8 eV.", "r²SCAN+U can choose the wrong magnetic order, or give one to a crystal that really has none."], "caution": "Some of these results are doubtful; see the notes after them.", "values": {"static_permittivity": 6.52, "electronic_permittivity": 2.82, "ionic_permittivity": 3.7, "refractive_index": 1.68, "principal_refractive_indices": [1.678, 1.679, 1.679], "birefringence": 0.0, "reflectance_below_the_gap": 0.064, "electronic_polarisability_Å3_per_formula_unit": 31.8, "static_permittivity_tensor": [[6.73, 0, 0], [0, 6.73, 0], [0, 0, 6.11]], "electronic_permittivity_tensor": [[2.82, 0, 0], [0, 2.82, 0], [0, 0, 2.82]], "born_charges_e": [{"site": "Na1", "mean": 0.91, "tensor": [[0.93, -0.02, 0], [0.02, 0.93, 0], [0, 0, 0.88]]}, {"site": "Na2", "mean": 0.9, "tensor": [[0.98, -0.02, -0.09], [-0.02, 0.89, -0.02], [-0.09, -0.06, 0.85]]}, {"site": "Na3", "mean": 0.96, "tensor": [[0.9, 0.08, 0.11], [0.06, 0.96, 0.01], [0.09, 0.03, 1.01]]}, {"site": "Mn", "mean": 1.72, "tensor": [[1.73, -0.02, 0], [0.02, 1.73, 0], [0, 0, 1.71]]}, {"site": "O1", "mean": -1.73, "tensor": [[-1.78, 0.02, 0], [-0.02, -1.78, 0], [0, 0, -1.64]]}, {"site": "O2", "mean": -1.79, "tensor": [[-1.61, 0, 0], [0, -1.61, 0], [0, 0, -2.14]]}, {"site": "O3", "mean": -1.86, "tensor": [[-2.24, 0.06, -0.22], [0.06, -1.59, 0], [-0.25, 0, -1.74]]}], "infrared_active_frequencies_cm-1": [114, 130, 138, 170, 172, 185, 190, 210, 215, 223, 255, 259, 273, 280, 281, 298, 309, 315, 316, 336, 354, 419, 436, 494], "permittivity_that_each_adds": [0.02, 0.0, 0.26, 0.01, 0.0, 0.02, 0.0, 0.01, 0.01, 0.01, 0.09, 0.05, 0.6, 0.16, 0.01, 0.02, 0.61, 0.4, 0.78, 0.07, 0.12, 0.38, 0.09, 0.0], "other_optical_frequencies_cm-1": [105, 139, 142, 144, 167, 180, 183, 211, 211, 219, 230, 246, 258, 272, 288, 289, 300, 309, 328, 337, 374, 408, 429, 491], "highest_polar_longitudinal_frequency_cm-1": 506}, "structure": {"cell": {"a": 6.625, "c": 9.287}, "sites": [["Na", "2c", 0, 0, 0.2522], ["Na", "6g", 0.0398, 0.36, 0.0912], ["Na", "6g", 0.0663, 0.6901, 0.4088], ["Mn", "2d", "1/3", "2/3", 0.7379], ["O", "1a", 0, 0, 0], ["O", "2d", "1/3", "2/3", 0.9615], ["O", "6g", 0.0525, 0.6953, 0.6625]], "relaxed_in": "r²SCAN+U (U = 1.7 eV on Mn)", "starting_structure": "a measured one from the Crystallography Open Database"}, "ground_state": {"method": "r²SCAN+U", "program": "dft", "energy_above_hull_meV_per_atom": 0, "magnetic_order": "ferromagnetic"}, "notes_on_the_results": {"notes": ["Of the 3.70 that the ions add to the mean permittivity, 0.78 comes from the vibration at 316 cm⁻¹ (kinetic energy 72% O and 27% Na), 0.61 from that at 309 cm⁻¹ (70% O and 30% Na) and 0.60 from that at 273 cm⁻¹ (43% Na, 41% O and 16% Mn). The lowest vibration that adds 0.1 or more is at 138 cm⁻¹ (83% Na and 12% Mn), and adds 0.26. The polar vibrations' mean frequency, weighted by what each adds and taken over inverse squares, is 271 cm⁻¹.", "The lowest optical vibration's kinetic energy is 46% Na, 35% Mn and 19% O, and the highest one's 96% O.", "Where the gap without exact exchange is narrow or closed, as it is here, HSE06's electronic permittivity can be far off.", "The structure's symmetry forbids piezoelectricity.", "For comparison, the crystal was relaxed again and calculated wholly in PBEsol, with a U of 3.9 eV on Mn. Its volume there is 1.0% larger. Its gap on the k-mesh is then 0.92 eV. That gives a mean electronic permittivity of 3.51 and a static one of 7.64, with the lowest vibration at 102 cm⁻¹. That relaxation, and any run in PBEsol with phonons or Berry phases, count in this record's times, but not in its values."]}, "run_times": {"this_property": ["r²SCAN+U finite-difference Γ-point phonons with their ground state (25 atoms, 81 k-points, spin-polarised): 17 min on 16 vCPUs (Intel Xeon).", "r²SCAN+U single point with Berry-phase polarisation, 26 runs (25 atoms, 144 k-points, spin-polarised): 26 s to 2.7 min each on 16 vCPUs, summing to 37 min.", "HSE06 single point (25 atoms, 24 k-points, spin-polarised): 41 s on 16 vCPUs (AMD EPYC).", "HSE06 DFPT permittivity and Born charges with their ground state (25 atoms, 24 k-points, further k-points of its own for the field's response, spin-polarised): 14 min on 32 vCPUs (Intel Xeon).", "PBEsol+U single point (25 atoms, 24 k-points, spin-polarised): 13 s on 4 vCPUs (AMD EPYC).", "PBEsol+U single point, 2 runs (25 atoms, spin-polarised): 14 s (144 k-points) and 14 s (150 k-points) on 16 vCPUs (AMD EPYC).", "PBEsol+U relaxation (25 atoms, 72 k-points, spin-polarised, 5 steps): 12 s on 16 vCPUs (AMD EPYC).", "PBEsol+U single point with band energies, 2 runs (25 atoms, 150 k-points, spin-polarised): 15 s (bands at 5 k-points) and 23 s (bands at 68 k-points) on 16 vCPUs (AMD EPYC).", "PBEsol+U DFPT Γ-point phonons, permittivity and Born charges with their ground state (25 atoms, 81 k-points, further k-points of its own for the field's response, spin-polarised): 6.4 min on 16 vCPUs (Intel Xeon).", "Together these used 24 vCPU-hours."]}}